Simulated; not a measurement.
{"material": "amorphous SiO₂/largely crystalline HfO₂ with an oxide layer of 50% Ta and 50% Y, at 3.6×10¹⁴ cations/cm²", "family": "thinner and thicker dipole layers between amorphous silica and largely crystalline hafnia", "design": {"dopant": "Y", "codopant": "Ta", "share": 50, "cations": 4}, "added_cations_1e14_per_cm2": {"Ta": 1.81, "Y": 1.81}, "method": "Learned potentials made this structure. NEP89 quenched the two films, and PET-MAD relaxed them, and then, with every mass set to 25 u, melted the middle of the stack at 5000 K, held it at 3200 K for 4.5 ps, cooled it to 1400 K in 9 ps and then to 100 K, and relaxed it. r²SCAN at 500 eV (PAW, Γ point, dipole correction) then relaxed it for up to 12 steps, towards 0.12 eV/Å. Atoms tagged 0 stayed where the potentials put them, and those tagged 2 moved as one body. The undoped stacks' and crystalline oxides' values were calculated beforehand in the DFT code, with the same PAW files. A threshold shift is the vacuum step of a blank, which is the same stack with a layer of HfO₂, less this stack's. The blank's layer has as many cations as this one. What HSE06 adds to the blank is taken from a blank with eight. No cell was tested for whether bonds still join the silica to the hafnia.", "check_against_measurements": "At this dose the method failed its check. With La, Al and Y, mean shifts from the blank were 0.165 V off, where predicting no shift gives 0.166, though the three came out in the measured order. From the stack with no layer, which wasn't the check's zero, they were 0.05 V off. The measured values were interpolated or scaled from other doses, and the other elements and quantities are unchecked at this one. Measured with Ta alone, in other stacks: about +0.1 V from a cap of unknown dose (Sato et al., VLSI Symposium 2008). Measured with Y alone, in other stacks: −0.14 V for 0.1 nm of its oxide, and −0.22 V for 0.7 nm (Zheng et al., IEEE Transactions on Electron Devices, 2022).", "limits": "There is no silicon channel, gate metal or fixed charge, and the layer was put at the interface by hand. The potentials have no explicit long-range electrostatics. PET-MAD's energies favour large dipoles more than r²SCAN's do, so it probably exaggerates differences between layers. The slab's free faces can set its gap. The melt's height is fixed by an assumed volume for each oxide, which the added thickness mostly repeats.", "note": "This is one small glass. Its step scatters from glass to glass by 0.6 to 1.2 V, depending on the layer, so only the mean of many is a prediction. A state's shares are as the DFT code divides it among the atoms, and another division would give other shares.", "zero_of_the_shifts": "The blank only adds HfO₂ to HfO₂, which should shift nothing, yet its vacuum step lies 0.21 ± 0.05 V from that of the stack with no layer, for an unknown cause. So the zero of these shifts is unsure by about that much, and those from the blank were mostly more negative than the measured ones. This layer's mean shift is negative from the blank and positive from the stack with no layer, so the calculation doesn't show which way it moves a threshold.", "threshold_shift_of_all_cells_V": {"mean": -0.13, "standard_error": 0.082, "cells": 127, "mean_from_the_stack_with_no_layer": 0.084}, "r2SCAN": {"vacuum_step_hafnia_less_silica_eV": -1.639, "slab_gap_eV": 4.248, "highest_filled_state_shares": {"O": 0.95, "Si": 0.0, "Hf": 0.02, "Y": 0.01, "Ta": 0.01}, "lowest_empty_state_shares": {"O": 0.4, "Si": 0.0, "Hf": 0.12, "Y": 0.01, "Ta": 0.47}, "threshold_shift_V": 0.579, "largest_force_left_eV_per_angstrom": 0.06, "dopants": {"Ta": {"effective_coordination_number": 4.7, "oxygen_bond_angstrom": 1.913, "share_of_its_oxygens_on_Si": 0.2, "share_of_its_oxygens_on_Hf": 0.7}, "Y": {"effective_coordination_number": 5.01, "oxygen_bond_angstrom": 2.26, "share_of_its_oxygens_on_Si": 0.4, "share_of_its_oxygens_on_Hf": 0.6}}, "Si_O_Si_bridges": 45, "oxygens_on_one_Si": 6, "O_O_bonds": 0}, "structure_from_the_learned_potentials": {"cell_angstrom": [10.5, 10.5, 28.0], "elements": "O O Si O O O O Si Si O O Si O O O Si O O Si Si Si O O Si O O O Si O O Si Si O O O O O Si Si O O O Si Si O O Si O O Si O O O O O O O O O Si O Si Si O O O O Si Si O O Si Hf O O O Hf Hf O O O Hf O Hf O Hf Hf O O Hf Hf O O O O Hf O O O O Hf Hf O Hf Hf O O O O O O O O O Hf Hf Hf Hf O O O O O Hf O O Hf O O O O Hf O O O Hf Hf O O O Hf O O O Y O O O O Ta O O Y O Ta O", "tags": "100010111010110001101101111100110011101101010001000101011110010100001000112212121111212222222122211212122112112211121222122111111112122211221221111111111111", "positions_angstrom": [[10.09, 0.933, 11.233], [0.514, 7.755, 7.996], [7.578, 5.099, 6.035], [5.448, 2.96, 7.389], [9.462, 9.05, 9.863], [6.96, 9.418, 5.818], [0.648, 5.691, 12.175], [0.762, 2.052, 11.149], [2.74, 0.454, 9.534], [1.35, 4.02, 5.45], [0.363, 7.236, 14.227], [0.034, 3.964, 6.435], [1.57, 1.497, 9.861], [5.256, 0.7, 12.762], [3.249, 5.728, 5.681], [6.077, 6.374, 8.289], [7.47, 6.648, 5.461], [9.726, 6.46, 9.67], [9.304, 0.135, 10.078], [3.808, 7.034, 6.445], [5.915, 2.053, 12.018], [0.45, 3.588, 10.674], [5.039, 7.69, 5.616], [9.109, 7.652, 10.61], [5.072, 5.817, 11.728], [7.814, 0.383, 10.538], [5.867, 1.82, 10.408], [6.655, 6.069, 11.296], [6.71, 7.757, 7.722], [0.316, 5.029, 7.626], [6.435, 0.441, 9.752], [2.952, 9.213, 12.275], [4.504, 6.445, 7.819], [2.979, 3.756, 7.522], [7.343, 2.265, 12.739], [1.968, 7.947, 12.057], [2.792, 4.492, 11.639], [4.164, 3.02, 8.346], [1.375, 4.878, 11.006], [9.824, 7.884, 12.041], [4.05, 3.232, 5.198], [1.708, 5.791, 9.675], [5.555, 2.891, 5.783], [0.649, 7.221, 12.635], [9.461, 0.794, 8.629], [3.743, 1.508, 8.754], [9.966, 0.881, 7.099], [3.006, 10.217, 10.97], [0.534, 10.145, 6.787], [2.902, 4.169, 5.931], [2.411, 9.718, 8.526], [6.351, 5.821, 9.735], [6.595, 4.036, 5.271], [7.486, 5.112, 12.299], [0.008, 2.388, 6.823], [4.966, 3.316, 12.277], [7.079, 9.427, 12.861], [5.623, 9.727, 10.457], [4.491, 8.666, 12.49], [0.559, 6.25, 8.637], [9.084, 4.483, 5.869], [5.722, 9.634, 12.103], [1.488, 8.949, 7.44], [4.404, 3.929, 9.696], [8.576, 0.774, 6.289], [6.12, 1.372, 5.608], [6.996, 5.216, 7.57], [7.029, 0.372, 6.544], [4.334, 4.427, 11.251], [2.605, 8.134, 6.555], [6.599, 0.377, 8.168], [6.583, 7.89, 6.097], [1.756, 1.99, 17.186], [0.497, 0.19, 17.131], [6.537, 5.575, 22.794], [1.618, 0.327, 20.988], [4.186, 3.716, 18.565], [2.729, 9.074, 21.27], [5.504, 9.252, 18.552], [9.394, 3.825, 20.789], [7.162, 2.579, 15.29], [4.227, 7.408, 18.485], [5.918, 4.177, 17.596], [9.788, 3.831, 18.744], [4.094, 2.077, 22.758], [1.659, 9.065, 17.508], [0.142, 0.323, 22.375], [4.148, 0.327, 20.794], [9.343, 2.076, 22.749], [2.732, 2.076, 21.279], [7.979, 5.574, 21.266], [9.342, 5.579, 22.745], [6.538, 9.07, 22.794], [3.004, 1.997, 19.157], [1.286, 2.075, 22.802], [5.393, 0.321, 22.379], [4.145, 3.824, 20.795], [3.066, 7.742, 16.986], [0.31, 9.008, 19.036], [6.864, 3.822, 20.987], [7.295, 5.58, 17.282], [5.392, 7.322, 22.372], [0.24, 7.673, 16.809], [5.392, 3.823, 22.38], [7.98, 2.074, 21.272], [8.139, 5.643, 19.131], [8.434, 8.823, 15.219], [1.615, 3.825, 20.989], [9.798, 3.634, 13.758], [2.967, 9.083, 19.168], [9.392, 7.323, 20.783], [6.865, 0.323, 20.985], [3.532, 5.585, 19.054], [2.579, 9.915, 13.652], [7.18, 2.31, 17.3], [0.14, 3.824, 22.378], [6.991, 9.071, 17.213], [2.729, 5.576, 21.272], [1.284, 5.577, 22.796], [9.396, 0.328, 20.787], [8.371, 7.372, 17.238], [4.143, 7.322, 20.788], [6.537, 2.071, 22.798], [4.258, 0.312, 18.738], [8.27, 2.09, 19.123], [0.328, 2.137, 18.765], [9.591, 0.325, 18.63], [8.495, 3.881, 17.225], [2.235, 1.705, 15.147], [8.096, 0.427, 17.133], [3.108, 0.178, 17.064], [0.14, 7.324, 22.37], [8.236, 9.149, 19.05], [1.611, 7.325, 20.978], [4.095, 9.072, 22.744], [7.979, 9.073, 21.264], [7.939, 3.932, 13.856], [5.951, 10.113, 15.788], [6.863, 7.324, 20.977], [1.286, 9.071, 22.794], [9.746, 7.287, 18.759], [9.344, 9.075, 22.74], [4.093, 5.577, 22.75], [0.32, 2.956, 16.184], [7.694, 0.344, 14.359], [5.882, 7.066, 17.334], [5.458, 1.802, 18.227], [3.028, 3.524, 17.077], [8.223, 5.752, 15.268], [9.424, 7.327, 15.447], [7.556, 7.418, 11.058], [1.378, 2.135, 12.625], [3.925, 0.365, 14.896], [0.237, 5.56, 18.703], [0.488, 2.221, 14.388], [9.822, 0.847, 14.386]]}, "structure_after_r2SCAN": {"cell_angstrom": [10.5, 10.5, 28.0], "elements": "O O Si O O O O Si Si O O Si O O O Si O O Si Si Si O O Si O O O Si O O Si Si O O O O O Si Si O O O Si Si O O Si O O Si O O O O O O O O O Si O Si Si O O O O Si Si O O Si Hf O O O Hf Hf O O O Hf O Hf O Hf Hf O O Hf Hf O O O O Hf O O O O Hf Hf O Hf Hf O O O O O O O O O Hf Hf Hf Hf O O O O O Hf O O Hf O O O O Hf O O O Hf Hf O O O Hf O O O Y O O O O Ta O O Y O Ta O", "tags": "100010111010110001101101111100110011101101010001000101011110010100001000112212121111212222222122211212122112112211121222122111111112122211221221111111111111", "positions_angstrom": [[10.141, 0.887, 11.223], [0.514, 7.755, 7.996], [7.578, 5.099, 6.035], [5.448, 2.96, 7.389], [9.368, 9.057, 9.816], [6.96, 9.418, 5.818], [0.646, 5.732, 12.143], [0.767, 2.054, 11.101], [2.735, 0.463, 9.522], [1.35, 4.02, 5.45], [0.474, 7.328, 14.171], [0.034, 3.964, 6.435], [1.562, 1.516, 9.803], [5.269, 0.786, 12.725], [3.249, 5.728, 5.681], [6.077, 6.374, 8.289], [7.47, 6.648, 5.461], [9.717, 6.465, 9.665], [9.294, 0.141, 10.072], [3.808, 7.034, 6.445], [5.938, 2.139, 11.993], [0.428, 3.596, 10.658], [5.039, 7.69, 5.616], [9.094, 7.664, 10.592], [5.036, 5.882, 11.683], [7.829, 0.489, 10.543], [5.881, 1.891, 10.384], [6.632, 6.111, 11.294], [6.71, 7.757, 7.722], [0.316, 5.029, 7.626], [6.453, 0.505, 9.748], [2.981, 9.256, 12.27], [4.504, 6.445, 7.819], [2.979, 3.756, 7.522], [7.359, 2.354, 12.728], [2.031, 7.974, 11.999], [2.776, 4.498, 11.631], [4.164, 3.02, 8.346], [1.362, 4.881, 10.994], [9.879, 7.941, 11.979], [4.05, 3.232, 5.198], [1.707, 5.796, 9.67], [5.555, 2.891, 5.783], [0.7, 7.269, 12.573], [9.461, 0.794, 8.629], [3.743, 1.508, 8.754], [9.966, 0.881, 7.099], [3.018, 10.263, 10.969], [0.534, 10.145, 6.787], [2.902, 4.169, 5.931], [2.411, 9.718, 8.526], [6.384, 5.837, 9.733], [6.595, 4.036, 5.271], [7.45, 5.165, 12.307], [0.008, 2.388, 6.823], [4.973, 3.384, 12.256], [7.114, 9.541, 12.864], [5.656, 9.789, 10.462], [4.533, 8.754, 12.51], [0.559, 6.25, 8.637], [9.084, 4.483, 5.869], [5.756, 9.722, 12.104], [1.488, 8.949, 7.44], [4.393, 3.957, 9.679], [8.576, 0.774, 6.289], [6.12, 1.372, 5.608], [6.996, 5.216, 7.57], [7.029, 0.372, 6.544], [4.317, 4.472, 11.229], [2.605, 8.134, 6.555], [6.599, 0.377, 8.168], [6.583, 7.89, 6.097], [1.921, 2.183, 17.091], [0.652, 0.375, 17.071], [6.727, 5.763, 22.736], [1.808, 0.515, 20.93], [4.338, 3.898, 18.499], [2.919, 9.262, 21.212], [5.662, 9.441, 18.513], [9.585, 4.013, 20.731], [7.293, 2.704, 15.27], [4.384, 7.6, 18.424], [6.079, 4.348, 17.555], [9.945, 4.029, 18.688], [4.285, 2.265, 22.7], [1.81, 9.248, 17.444], [0.333, 0.512, 22.317], [4.338, 0.516, 20.736], [9.534, 2.265, 22.691], [2.922, 2.265, 21.22], [8.169, 5.762, 21.208], [9.532, 5.768, 22.687], [6.729, 9.258, 22.736], [3.161, 2.182, 19.093], [1.476, 2.263, 22.744], [5.584, 0.509, 22.321], [4.336, 4.012, 20.736], [3.247, 7.953, 16.918], [0.48, 9.193, 18.983], [7.055, 4.01, 20.929], [7.448, 5.739, 17.22], [5.582, 7.51, 22.314], [0.378, 7.879, 16.742], [5.583, 4.011, 22.322], [8.171, 2.262, 21.214], [8.318, 5.81, 19.072], [8.563, 8.964, 15.143], [1.806, 4.013, 20.93], [9.868, 3.676, 13.649], [3.125, 9.271, 19.109], [9.583, 7.512, 20.725], [7.055, 0.511, 20.926], [3.692, 5.77, 18.996], [2.59, 9.934, 13.658], [7.334, 2.477, 17.274], [0.33, 4.013, 22.319], [7.138, 9.222, 17.187], [2.919, 5.764, 21.214], [1.475, 5.765, 22.738], [9.587, 0.516, 20.729], [8.526, 7.52, 17.182], [4.333, 7.51, 20.73], [6.728, 2.259, 22.74], [4.408, 0.498, 18.678], [8.44, 2.275, 19.072], [0.49, 2.34, 18.674], [9.76, 0.511, 18.567], [8.655, 4.049, 17.168], [2.371, 1.814, 15.063], [8.246, 0.592, 17.094], [3.259, 0.357, 17.004], [0.33, 7.512, 22.311], [8.409, 9.315, 18.991], [1.802, 7.513, 20.919], [4.286, 9.261, 22.686], [8.169, 9.262, 21.206], [8.026, 4.023, 13.837], [6.083, 10.266, 15.766], [7.053, 7.512, 20.919], [1.477, 9.26, 22.736], [9.912, 7.471, 18.692], [9.534, 9.263, 22.682], [4.284, 5.765, 22.692], [0.479, 3.124, 16.077], [7.799, 0.473, 14.326], [6.049, 7.247, 17.314], [5.611, 1.985, 18.19], [3.206, 3.7, 16.994], [8.339, 5.885, 15.209], [9.545, 7.474, 15.392], [7.553, 7.451, 11.09], [1.452, 2.144, 12.547], [4.01, 0.406, 14.829], [0.41, 5.75, 18.637], [0.596, 2.308, 14.315], [9.943, 0.932, 14.373]]}, "run_times": ["melt and quench of 2 cells with the learned potential PET-MAD, 64 runs (156 atoms): 2,221 to 5,518 s each on 4 vCPUs (AMD EPYC, Intel Xeon).", "r²SCAN relaxation, 127 runs (156 atoms): 96 to 543 s each on 16 vCPUs (AMD EPYC, Intel Xeon).", "HSE06 single point, 4 runs (156 atoms): 345 to 803 s each on 16 vCPUs (AMD EPYC, Intel Xeon)."]}